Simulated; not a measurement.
{"formula": "CaRhN", "space_group": "P4/mmm", "property": "electric field gradients and quadrupole couplings", "method": {"name": "r²SCAN", "program": "dft", "known_error": "In our tests on 74 crystals, 83 quadrupole couplings of various elements lay typically 10% from the measured ones, and within 25% four times in five, though small ones can be far off."}, "notes": ["The gradients are for atoms at rest. Vzz is the tensor's principal value of largest size. A coupling is the size of eQVzz/h, for the isotope's tabulated quadrupole moment Q (Stone, IAEA, INDC(NDS)-0833, 2021)."], "caution": "Some of these results are doubtful; see the notes after them.", "structure": {"cell": {"a": 3.59, "c": 3.746}, "sites": [["Ca", "1a", 0, 0, 0], ["Rh", "1d", 0.5, 0.5, 0.5], ["N", "1c", 0.5, 0.5, 0]], "relaxed_in": "r²SCAN", "starting_structure": "a calculated one from the Alexandria database"}, "values": {"sites": {"Ca": {"Vzz_1e21_V_per_m2": 2.28, "asymmetry": 0.0, "isotope": "43Ca", "quadrupole_coupling_size_MHz": 2.25, "highest_NQR_line_MHz": 0.483}, "Rh": {"Vzz_1e21_V_per_m2": -11.9, "asymmetry": 0.0}, "N": {"Vzz_1e21_V_per_m2": -4.12, "asymmetry": 0.0, "Vzz_axis": "along c (towards a neighbouring Rh)", "isotope": "14N", "quadrupole_coupling_size_MHz": 2.04, "highest_NQR_line_MHz": 1.53}}}, "ground_state": {"method": "r²SCAN", "program": "dft", "energy_above_hull_meV_per_atom": 0, "magnetic_order": "none"}, "notes_on_the_results": {"notes": ["By Löwdin's projections, N's p orbital along the axis of Vzz holds 1.45 electrons, and the two across it 1.35 each on average. These counts move charge from anions to cations, so they compare only between sites with like neighbours, and to about 0.03 electron. In our tests an imbalance of under 0.2 electron followed the gradient poorly.", "At Ca and Rh, a coarser mesh of k-points may change the gradient by up to a quarter, or by 0.04 × 10²¹ V/m² where it is small."]}, "run_times": {"this_property": ["r²SCAN single point with electric field gradients (3 atoms, 20,328 k-points): 11 s on 16 vCPUs (AMD EPYC).", "r²SCAN single point with electric field gradients (3 atoms, 7,680 k-points): 17 s on 4 vCPUs (AMD EPYC).", "r²SCAN single point (3 atoms, 4,056 k-points): 11 s on 4 vCPUs (AMD EPYC).", "Together these used 4.8 vCPU-minutes."]}}